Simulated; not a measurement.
{"formula": "Si", "space_group": "P6/mmm", "property": "elastic stiffness", "method": {"name": "r²SCAN, from the stresses under strains of about 1% with the atoms relaxed, at 0 K", "program": "dft", "known_error": "In our tests of r²SCAN on semiconductors and insulators without moments, the bulk modulus was typically 6% from the measured one (167 crystals), and the shear modulus 4%, mostly too high (57)."}, "notes": ["The constants are the independent ones, in Voigt's notation, with x along a and y in the plane of a and b.", "The first three moduli are a polycrystal's, as Hill's means of Reuss's and Voigt's bounds, and they give the sound speeds and the Debye temperature. The hydrostatic bulk modulus is a single crystal's, in the limit of zero pressure. The minimum conductivity is Cahill's estimate of what vibrations alone would carry in the same solid fully disordered, at high temperature, and isn't the crystal's.", "An elastically stable crystal can still have unstable vibrations.", "The remaining notes are on the crystal's structure and ground state.", "The gap in r²SCAN is typically 20 to 30% too narrow, by our tests."], "caution": "The crystal's structure or ground state is in some doubt; see the notes after the results.", "structure": {"cell": {"a": 10.179, "c": 10.341}, "sites": [["Si", "4h", "1/3", "2/3", 0.3877], ["Si", "6j", 0.2421, 0, 0], ["Si", "6m", 0.1325, 0.265, 0.5], ["Si", "12n", 0.3805, 0, 0.1867], ["Si", "12o", 0.2094, 0.4188, 0.3121]], "relaxed_in": "r²SCAN", "starting_structure": "a calculated one from the Alexandria database"}, "values": {"bulk_modulus_GPa": 78.7, "shear_modulus_GPa": 49.3, "young_modulus_GPa": 122, "poisson_ratio": 0.24, "elastically_stable": true, "elastic_constants_GPa": {"C11": 146, "C12": 48.1, "C13": 46.2, "C33": 136, "C44": 51.0}, "density_g_per_cm3": 2.01, "hydrostatic_bulk_modulus_GPa": 78.7, "bulk_modulus_bounds_GPa": [78.7, 78.8], "shear_modulus_bounds_GPa": [49.2, 49.3], "universal_anisotropy_index": 0.01, "bulk_over_shear_modulus": 1.6, "young_moduli_along_x_y_z_GPa": [122, 122, 114], "linear_compressibilities_along_x_y_z_per_TPa": [4.06, 4.06, 4.59], "longitudinal_sound_speed_km_per_s": 8.48, "transverse_sound_speed_km_per_s": 4.95, "mean_sound_speed_km_per_s": 5.49, "debye_temperature_K": 573, "minimum_lattice_thermal_conductivity_W_per_m_K": 1.3}, "measured": ["Measured on Si (Fd-3m): Debye temperature 647 K.", "Measured on Si (cubic, Fd-3m): Debye temperature 645 K (single crystal).", "Measured on Si (Fd-3m): Poisson's ratio 0.28 (298 K).", "Measured on Si (amorphous): Poisson's ratio 0.22 (298 K).", "Measured on Si (Fd-3m): Poisson's ratio 0.279.", "Measured on Si (Fd-3m): Young's modulus 179 GPa.", "Measured on Si (Fd-3m): Young's modulus 165 GPa (bulk).", "Measured on Si (Fd-3m): Young's modulus 169 GPa (along cantilever length).", "Measured on Si (cubic, Fd-3m): bulk modulus 100 GPa.", "Measured on Si (diamond, Fd-3m): bulk modulus 97.9 GPa (isothermal).", "Measured on Si (diamond, Fd-3m): bulk modulus 97.88 GPa.", "Measured on Si (α): density 2.33 g/cm³ (298 K).", "Measured on Si (diamond, Fd-3m): density 2.329 g/cm³ (300 K).", "Measured on Si (Fd-3m): density 2.3283 g/cm³ (293 K).", "Measured on Si (Fd-3m): longitudinal speed of sound 9.1 km/s.", "Measured on Si (Fd-3m): longitudinal speed of sound 8430 m/s, or 8.43 km/s.", "Measured on Si (Fd-3m): longitudinal speed of sound 9050 m/s (average value).", "Measured on Si (diamond cubic, Fd-3m): shear modulus 63.7 GPa (300 K, square root of c44(c11-c12)/2 from single-crystal constants).", "Measured on Si (Fd-3m): transverse speed of sound 5.41 km/s.", "Measured on Si (Fd-3m): transverse speed of sound 5.32 km/s (298 K, quasi-isotropic).", "Measured on Si (Fd-3m): transverse speed of sound 5.84 km/s (approximate)."], "ground_state": {"method": "r²SCAN", "program": "dft", "energy_above_hull_meV_per_atom": 111, "magnetic_order": "none"}, "notes_on_the_results": {"notes": ["The remaining notes are on the crystal's structure and ground state.", "Another structure of this formula, a measured one (COD 4104917) in space group Fd-3m, lies 111 meV per atom below the crystal."]}, "run_times": {"this_property": ["r²SCAN relaxation in a fixed cell for the elastic constants, 4 runs (40 atoms, 3×3×3 k-mesh): from 17 s (4 steps) to 32 s (3 steps) on 16 vCPUs, summing to 97 s."]}}